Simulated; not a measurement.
{"formula": "Nb4VMo3", "space_group": "Pmmm", "property": "orbital make-up of the electronic states", "method": {"name": "r²SCAN, with Löwdin's projections of the states", "program": "our DFT code", "known_error": "In our tests on 61 crystals, our DFT code and VASP agreed within 0.05 eV on a centre and 1 point on a share nine times in ten, but another choice of orbitals often changes a share by 10 to 60% of itself, and typically moves a centre by 0.1 eV, or by 0.3 for an early metal's d and 0.7 for a metal's p."}, "notes": ["Our DFT code projects the states on free atoms' orbitals, made orthogonal by Löwdin's method, and our own script averages over energy, so counts and shares are approximate.", "A shell's centre is the mean energy of the middle 80% of its filled states, over all its element's atoms, and its marks are the means around their 10% and 90% points. Its count includes its share of the bonds, so a formally empty shell has one too.", "Energies are from the Fermi level, and states are counted down to −17 eV. A shell may have gaps between its marks, so its centre is a mean and needn't be a level. Weight in a distant band can pull a mark far out, and the centre too.", "Densities of states are of both spins, and are converged to about 5%, except beside narrow peaks and in dips. Those at the Fermi level are averaged over about 0.1 eV, so beside a steep edge they take in its tail.", "The rest of the states lies in shells that aren't named, such as most elements' outer s, or in no orbital, as between the atoms. Most metals' empty p shells aren't projected on, so their neighbours' counts and shares take in part of that weight.", "The remaining notes are on the crystal's structure and ground state.", "A non-collinear magnetic order, of which none was calculated, may be lower.", "r²SCAN can give a metal moments that are too large, or that the real one lacks, and can choose the wrong order."], "structure": {"cell": {"a": 3.216, "b": 4.532, "c": 9.086}, "sites": [["Nb", "1a", 0, 0, 0], ["Nb", "1c", 0, 0, 0.5], ["Nb", "2r", 0, 0.5, 0.2511], ["V", "1f", 0.5, 0.5, 0], ["Mo", "1h", 0.5, 0.5, 0.5], ["Mo", "2s", 0.5, 0, 0.2457]], "relaxed_in": "r²SCAN", "starting_structure": "a calculated one from the Alexandria database"}, "values": {"filled_shells": {"Nb 4d": {"electrons_per_atom": 4.2, "centre_eV": -2.06, "lower_mark_eV": -3.7, "upper_mark_eV": -0.5}, "V 3d": {"electrons_per_atom": 3.8, "centre_eV": -1.45, "lower_mark_eV": -3.1, "upper_mark_eV": -0.3}, "Mo 4d": {"electrons_per_atom": 5.3, "centre_eV": -2.0, "lower_mark_eV": -3.7, "upper_mark_eV": -0.5}}, "states_at_the_fermi_level_per_eV_per_atom": 0.78, "mean_states_per_eV_per_atom_in_ranges_from_the_fermi_level": {"−1.5 to 0 eV": 1.27, "−0.3 to 0 eV": 0.89, "0 to 0.3 eV": 0.7, "0 to 1.5 eV": 0.56}, "shares_at_the_fermi_level_percent": {"Nb 4d": 37, "Mo 4d": 28, "V 3d": 19, "the rest": 15}, "states_at_the_fermi_level_per_eV_per_atom_of_its_element": {"Nb 4d": 0.58, "V 3d": 1.19, "Mo 4d": 0.59}}, "ground_state": {"method": "r²SCAN", "program": "our DFT code", "energy_above_hull_meV_per_atom": 25, "magnetic_order": "antiferromagnetic"}, "notes_on_the_results": {"notes": ["Within 1.5 eV of the Fermi level the density of states, per eV and atom and averaged over about 0.1 eV, is highest (1.79) at −0.75 eV. It stays above half of that from −2.33 to −0.18 eV, which reaches beyond those 1.5 eV. Within 1.5 eV of the Fermi level it is lowest (0.42) at +1.20 eV."]}, "run_times": {"this_property": ["Our DFT code, r²SCAN single point with density of states (16 atoms, 192 k-points, 1,200-point k-mesh for the density of states, spin-polarised): 2.4 min on 16 vCPUs (AMD EPYC)."]}}